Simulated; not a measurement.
{"formula": "Ba5Au2Ge2", "space_group": "Cmce", "property": "band gap", "method": {"name": "HSE06, without phonons or spin–orbit coupling", "program": "dft", "known_error": "In our tests HSE06 closed several narrow gaps, of up to 0.3 eV, and an optical one of 0.75 eV. A zero can also be false where the real crystal has a lower symmetry."}, "structure": {"cell": {"a": 17.408, "b": 8.572, "c": 8.618}, "sites": [["Ba", "4a", 0, 0, 0], ["Ba", "16g", 0.1386, 0.1708, 0.3264], ["Au", "8d", 0.2044, 0, 0], ["Ge", "8f", 0, 0.1088, 0.6048]], "relaxed_in": "r²SCAN", "starting_structure": "a calculated one from the Alexandria database"}, "values": {"band_gap_eV": 0.0, "band_gap_with_spin_orbit_eV": null}, "ground_state": {"method": "r²SCAN", "program": "dft", "energy_above_hull_meV_per_atom": 37, "band_gap_eV": 0.0, "band_gap_with_spin_orbit_eV": 0.0, "magnetic_order": "none"}, "notes_on_the_results": {"notes": ["HSE06 with spin–orbit coupling wasn't run, since so plain a metal would have no gap with it either."]}, "run_times": {"this_property": ["HSE06 single point with band energies (18 atoms, 36 k-points, bands at 11 k-points): 93 s on 32 vCPUs (Intel Xeon)."]}}